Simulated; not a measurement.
{"formula": "C18H16N2PtS2", "space_group": "Cc", "property": "effective masses", "method": {"name": "r²SCAN+rVV10 without spin–orbit coupling or phonons, as the bare bands' conductivity masses, averaged over each edge's carriers at 300 K", "program": "The DFT code and BoltzTraP2 26.3.1"}, "notes": ["A carrier's mass is the harmonic mean over directions.", "The distance to the next band is the least at one k-point, among the states within 0.1 eV of the edge.", "A density-of-states mass gives the effective density of states at 300 K, and can lie under the conductivity mass where a band isn't parabolic.", "Spin–orbit coupling on its heavy atoms can change the masses markedly.", "Values are capped at 50 mₑ. A heavier mass is only rough, and the interpolation's noise can make it far too light.", "Coordinates of k are in the reciprocal axes of the conventional cell.", "The remaining notes are on the crystal's structure and ground state.", "In a crystal of molecules, the gap in r²SCAN+rVV10 was typically 35 to 45% narrower than by G₀W₀ in our tests.", "With spin–orbit coupling a gap in r²SCAN+rVV10 is usually too narrow, so it needn't be nearer the real one than the gap without."], "caution": "Some of these results are doubtful; see the notes after them.", "values": {"electron_mass_mₑ": 20, "electron_masses_by_direction_mₑ": {"at 5° from [10−1]": 9.6, "at 8° from [101]": 26, "along b": "over 50"}, "electron_density_of_states_mass_mₑ": 13, "effective_density_of_conduction_states_at_300_K_per_cm3": 1.1e+21, "conduction_bottom_at": "near k = (0.07, 1, 0.43)", "distance_to_the_next_conduction_band_eV": 0.0, "hole_mass_mₑ": 26, "hole_masses_by_direction_mₑ": {"at 8° from the normal to the bc plane": 12, "at 8° from c": 36, "along b": "over 50"}, "hole_density_of_states_mass_mₑ": 16, "effective_density_of_valence_states_at_300_K_per_cm3": 1.6e+21, "valence_top_at": "near k = (0.21, 0, 0.24)", "distance_to_the_next_valence_band_eV": 0.0}, "structure": {"cell": {"a": 9.146, "b": 28.242, "c": 7.552, "beta": 126.14}, "sites": [["N", "4a", -0.001, 0.1538, 0.0137], ["N", "4a", 0.2151, 0.1554, 0.6389], ["H", "4a", 0.0646, 0.478, 0.5228], ["H", "4a", 0.0339, 0.029, 0.2777], ["H", "4a", 0.0398, 0.2023, 0.8359], ["H", "4a", 0.1059, 0.0853, 0.048], ["H", "4a", 0.1486, 0.1099, 0.29], ["H", "4a", 0.1435, 0.3968, 0.8668], ["H", "4a", 0.2056, 0.3114, 0.8114], ["H", "4a", 0.2567, 0.2234, 0.577], ["H", "4a", 0.2623, 0.4746, 0.0366], ["H", "4a", 0.3064, 0.2085, 0.3322], ["H", "4a", 0.3529, 0.2149, 0.1382], ["H", "4a", 0.3653, 0.0406, 0.4927], ["H", "4a", 0.3418, 0.1303, 0.0826], ["H", "4a", 0.4284, 0.1319, 0.3636], ["H", "4a", 0.4401, 0.2522, 0.8803], ["H", "4a", 0.5085, 0.2718, 0.5245], ["Pt", "4a", 0.4716, 0.1275, 0.7993], ["C", "4a", 0.0433, 0.0425, 0.6841], ["C", "4a", 0.0718, 0.1988, 0.9996], ["C", "4a", 0.0908, 0.1231, 0.609], ["C", "4a", 0.1204, 0.001, 0.2894], ["C", "4a", 0.1408, 0.118, 0.1428], ["C", "4a", 0.1608, 0.0781, 0.7045], ["C", "4a", 0.157, 0.1986, 0.5547], ["C", "4a", 0.2745, 0.1946, 0.1783], ["C", "4a", 0.3056, 0.0073, 0.4087], ["C", "4a", 0.2875, 0.4037, 0.9647], ["C", "4a", 0.3134, 0.1414, 0.198], ["C", "4a", 0.3283, 0.3533, 0.4337], ["C", "4a", 0.3499, 0.0718, 0.8214], ["C", "4a", 0.3541, 0.447, 0.0579], ["C", "4a", 0.3479, 0.3207, 0.9043], ["C", "4a", 0.4199, 0.0286, 0.9259], ["C", "4a", 0.4047, 0.3666, 0.9904], ["C", "4a", 0.4756, 0.2882, 0.9393], ["S", "4a", 0.1581, 0.3118, 0.2931], ["S", "4a", 0.25, 0.4058, 0.4638]], "relaxed_in": "r²SCAN+rVV10", "starting_structure": "a measured one from the Crystallography Open Database"}, "ground_state": {"method": "r²SCAN+rVV10", "program": "dft", "energy_above_hull_meV_per_atom": 174, "magnetic_order": "none"}, "notes_on_the_results": {"notes": ["Electrons, whose edge lies at a point near k = (0.07, 1, 0.43): 9.58 mₑ at 5° from [10−1], 26.2 at 8° from [101] and 170 along b, with a harmonic mean of 20.2. Their density-of-states mass, with all bands and valleys, is 12.6 mₑ. Two bands meet at the edge, to within 5 meV.", "The valence band comes within 0.02 eV of its top at a point near k = (0.07, 1, 0.43) too.", "Holes, whose edge lies at a point near k = (0.21, 0, 0.24): 12.5 mₑ at 8° from the normal to the bc plane, 36.4 at 8° from c and 110 along b, with a harmonic mean of 25.8. Their band comes within 0.02 eV of that edge at a point near k = (0.07, 1, 0.43), where the gap counts as direct. Their density-of-states mass, with all bands and valleys, is 16.3 mₑ. At the edge's own wavevector, the next band lies 0.02 eV lower. Among the states within 0.1 eV of the edge, that vertical distance falls to zero.", "A check of the slopes at some points suggests that the interpolation makes the holes about 8% too heavy."], "on_the_method": {"known_error": "We have no test on crystals of molecules or on bands as narrow as its electrons' and holes', whose masses depend strongly on the functional, and whose real carriers often hop as small polarons."}}, "run_times": {"this_property": ["r²SCAN+rVV10 single point with band energies, 5 runs (78 atoms, 12 k-points): from 16 s (bands at 2 k-points) to 8.2 min (bands at 320 k-points) on 16 vCPUs (Intel Xeon), summing to 17 min.", "BoltzTraP2, band interpolation and Boltzmann transport (78 atoms, 6 bands, 94 irreducible k-points): 2 s on 4 vCPUs (Intel Xeon).", "Together these used 4.4 vCPU-hours."]}}